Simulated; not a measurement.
{"formula": "AgAuZn6", "space_group": "R-3", "property": "plasma frequency and Fermi velocity", "method": {"name": "r²SCAN", "program": "The DFT code and BoltzTraP2 26.3.1", "known_error": "In our tests on 28 metals, its plasma frequencies missed the measured ones by 13% in the median and were mostly too high, most of all in the magnets Fe and FeSn, at 1.7 and 2.6 times the measured."}, "notes": ["BoltzTraP2 interpolated the bands from 2550 irreducible k-points. The sums over the Fermi surface are at 300 K, without spin–orbit coupling. The plasma frequency is Drude's, unscreened. All electrons are taken to have one mean free path λ, which isn't calculated. Correlations that make electrons heavier are left out."], "caution": "The crystal's structure or ground state is in some doubt; see the notes after the results.", "values": {"plasma_frequency_eV": 7.09, "rms_fermi_velocity_1e5_m_per_s": 11.4, "resistivity_times_mean_free_path_1e-16_ohm_m2": 11.8, "lowest_plasma_frequency_eV": 7.04, "highest_plasma_frequency_eV": 7.19, "resistivity_times_mean_free_path_along_best_axis_1e-16_ohm_m2": 11.7, "resistivity_times_mean_free_path_along_worst_axis_1e-16_ohm_m2": 12.1}, "structure": {"cell": {"a": 7.371, "c": 7.71}, "sites": [["Ag", "3a", 0, 0, 0], ["Au", "3b", 0, 0, 0.5], ["Zn", "18f", 0.0019, 0.2888, 0.7482]], "relaxed_in": "r²SCAN", "starting_structure": "a calculated one from the Alexandria database"}, "ground_state": {"method": "r²SCAN", "program": "dft", "energy_above_hull_meV_per_atom": 35, "magnetic_order": "none"}, "notes_on_the_results": {"notes": ["The plasma frequency is 7.04 eV in the ab plane and 7.19 along c, with a root mean square of 7.09. On their own k-mesh, these sums have 0.22 states per eV and atom at the Fermi level.", "The resistivity times λ is 11.7 × 10⁻¹⁶ Ω m² in the ab plane and 12.1 along c, with a harmonic mean of 11.8.", "The remaining notes are on the crystal's structure and ground state.", "The crystal's relaxation began in space group P-1 with 8 atoms in the primitive cell, and ended within 0.03 Å of the higher symmetry of space group R-3.", "Another structure of this formula, one from Alexandria in space group P-6m2, lies 19 meV per atom below the crystal."]}, "run_times": {"this_property": ["r²SCAN single point with band energies, 7 runs (8 atoms, 392 k-points): from 10 s (bands at 850 k-points) to 30 s (bands at 937 k-points) on 16 vCPUs, summing to 2.0 min.", "BoltzTraP2, band interpolation and Boltzmann transport, 3 runs (8 atoms): from 10 s (4 bands, 344 irreducible k-points) to 41 s (5 bands, 2,550 irreducible k-points) on 4 vCPUs (AMD EPYC), summing to 63 s.", "Together these used 36 vCPU-minutes."]}}